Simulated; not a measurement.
{"formula": "LiPmSe2", "space_group": "R-3m", "property": "effective masses", "method": {"name": "r²SCAN without spin–orbit coupling or phonons, as the bare bands' conductivity masses, averaged over each edge's carriers at 300 K", "program": "Our DFT code and BoltzTraP2 26.3.1", "known_error": "We have no test with 4f electrons in the core, and in our tests against HSE06 with spin–orbit coupling, r²SCAN's mean masses were 8% off for the electrons of 12 semiconductors and 13% off for the holes of nine, which were mostly too light."}, "notes": ["A carrier's mass is the harmonic mean over directions.", "The distance to the next band is the least at one k-point, among the states within 0.1 eV of the edge.", "Real 4f levels, which are left out, can lie within the gap, and then take the place of a band edge.", "Coordinates of k are in the reciprocal axes of the conventional cell.", "The remaining notes are on the crystal's structure and ground state.", "Pm is calculated as trivalent, with its 4f electrons held in the core, so their moment and levels are left out. Its PAW file is pslibrary's, regenerated with an added f projector that was set by agreement with VASP.", "The gap in r²SCAN is typically 20 to 30% too narrow, by our tests."], "caution": "The crystal's structure or ground state is in some doubt; see the notes after the results.", "values": {"electron_mass_mₑ": 0.44, "electron_masses_by_direction_mₑ": {"in the ab plane": 0.42, "along c": 0.5}, "electron_density_of_states_mass_mₑ": 1.1, "effective_density_of_conduction_states_at_300_K_per_cm3": 3e+19, "conduction_bottom_at": "zone-boundary point k = (0, 0.5, 1)", "distance_to_the_next_conduction_band_eV": 2.64, "hole_mass_mₑ": 0.74, "hole_masses_by_direction_mₑ": {"in the ab plane": 1.9, "along c": 0.34}, "hole_density_of_states_mass_mₑ": 1.5, "effective_density_of_valence_states_at_300_K_per_cm3": 4.7e+19, "valence_top_at": "Γ", "distance_to_the_next_valence_band_eV": 0.14}, "structure": {"cell": {"a": 4.17, "c": 19.581}, "sites": [["Li", "3a", 0, 0, 0], ["Pm", "3b", 0, 0, 0.5], ["Se", "6c", 0, 0, 0.2522]], "relaxed_in": "r²SCAN", "starting_structure": "a calculated one from the Alexandria database"}, "ground_state": {"method": "r²SCAN", "program": "our DFT code", "energy_above_hull_meV_per_atom": 0, "magnetic_order_without_4f_moments": "none"}, "notes_on_the_results": {"notes": ["The remaining notes are on the crystal's structure and ground state.", "Learned potentials relaxed some other structures of this formula and put them higher, and DFT didn't calculate them, so one may still be lower."]}, "run_times": {"this_property": ["Our DFT code, r²SCAN single point with band energies, 6 runs (4 atoms, 108 k-points): from 9 s (bands at 58 k-points) to 18 s (bands at 320 k-points) on 4 vCPUs (Intel Xeon), summing to 75 s.", "BoltzTraP2, band interpolation and Boltzmann transport (4 atoms, 4 bands, 752 irreducible k-points): 33 s on 4 vCPUs (Intel Xeon).", "Together these used 7.2 vCPU-minutes."]}}